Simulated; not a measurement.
{"formula": "Ba4InReO8", "space_group": "Cmmm", "property": "magnetic ground state among collinear orders", "method": {"name": "r²SCAN", "program": "dft", "known_error": "On insulators without a U in our tests, it told rightly whether a magnet has a net moment or is an antiferromagnet in 124 of 135, missed measured ordered moments by 0.4 μB on average, and gave an order to 9 of 22 that really have none. Its competing phases and elements may have used any of our builds. Put on one zero, their energies agreed within 0.13 meV per atom in nine of ten, but about one magnetic run in fifty ended in another state."}, "notes": ["The moments are spins alone, and a site's is that within a sphere whose radius is about 0.4 of its atom's shortest bond. That holds only a third to three quarters of a 4d or 5d ion's spin.", "A label such as O2 counts that element's sites, in the structure's order.", "The values with spin–orbit coupling rest on a further run, with no atom moved and the spins started along c. All the others leave it out.", "The magnetic orders were compared without spin–orbit coupling, which is strong on Re, and can change which is lowest."], "caution": "Some of these results are doubtful; see the notes after them.", "structure": {"cell": {"a": 5.915, "b": 13.227, "c": 5.863}, "sites": [["Ba", "4i", 0, 0.3559, 0], ["Ba", "4j", 0, 0.1443, 0.5], ["In", "2a", 0, 0, 0], ["Re", "2c", 0.5, 0, 0.5], ["O", "4i", 0, 0.1609, 0], ["O", "4j", 0, 0.351, 0.5], ["O", "8o", 0.2576, 0, 0.2679]], "relaxed_in": "r²SCAN", "starting_structure": "a calculated one, made by putting other elements into a structure from the Materials Project or the Crystallography Open Database and relaxing it with the learned potential PET-OMat"}, "values": {"magnetic_order": "antiferromagnetic", "kind_of_order_is_decided_in_this_method": true, "net_moment_μB_per_formula_unit": 0.0, "site_moments_μB": {"Re": [0.89, -0.89], "O2": [0.03, -0.03], "O3": [0.07, -0.07]}, "with_spin_orbit": {"sizes_of_spin_moments_μB": {"Re": 0.86}}, "without_it_on_the_same_k_points": {"sizes_of_spin_moments_μB": {"Re": 0.89}}, "list_of_orders": [{"order": "the ground state's order (spins opposed in all of the Re–Re pairs at 5.86 Å, all at 5.92 Å and half at 7.24 Å)", "energy_meV_per_magnetic_atom": -12.7}, {"order": "spins opposed in none of the Re–Re pairs at 5.86 Å, all at 5.92 Å and half at 7.24 Å", "energy_meV_per_magnetic_atom": -6.6}, {"order": "spins opposed in all of the Re–Re pairs at 5.86 Å, none at 5.92 Å and none at 7.24 Å", "energy_meV_per_magnetic_atom": -6.4}, {"order": "spins opposed in all of the Re–Re pairs at 5.86 Å, none at 5.92 Å and all at 7.24 Å", "energy_meV_per_magnetic_atom": -5.8}, {"order": "parallel spins", "energy_meV_per_magnetic_atom": 0}]}, "ground_state": {"method": "r²SCAN", "program": "dft", "energy_above_hull_meV_per_atom": 0}, "notes_on_the_results": {"notes": ["By their coarse meshes of k-points, the list's energies can be several meV off.", "Spins are opposed in all of the Re–Re pairs at 5.86 Å and in all at 5.92 Å. The spins form alternating (111) layers, 4.0 Å apart.", "This is the lowest state found from seven collinear starts. The list's distances and energies, per Re, are from rougher runs with fewer k-points, on the structure relaxed from parallel spins. With the full k-points, and relaxed only where that promised a gain, this state lies 12.6 meV per Re below parallel spins. Relaxing this order promised next to no gain, so its structure is the one to which the parallel start relaxed. The list leaves out further states, from +0.6 up. In the list, the state at 0 is a metal.", "Without a U, the gap in r²SCAN of a compound with moments on an open d shell can be several times too narrow."]}}